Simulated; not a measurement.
{"reaction": "Sn(NHtBu)4 → Sn(NH2)(NHtBu)3 + Me2C=CH2", "what": "Loss of an alkene from NHtBu in tetrakis(tert-butylamido)tin, in the gas", "ligands": {"NHtBu": "tert-butylamido", "NH2": "amido"}, "about": "Each species is calculated as one uncharged molecule in vacuum, in its lowest form found, whatever its form in a real solid, liquid or vapour. Molecules are chosen to fill series, and some have never been made.", "series": ["Loss of an alkene from NHtBu in M(NHtBu)4, in the gas", "Loss of an alkene from X in SnX4, in the gas", "Loss of an alkene from NHtBu in Sn(NHtBu)Z3, in the gas"], "method": {"program": "The DFT code, in Gaussian basis sets, with all electrons and scalar relativity (X2C).", "structures": "Shapes, conformers and spins were searched with the learned potential OrbMol-v2. The lowest few of each spin were then relaxed in PBE0-D3(BJ), which also gave the harmonic vibrations. That used x2c-TZVPPall on C and H, and the energies' basis on other atoms.", "energies": "Single points on those structures, each with a search for lower electronic states, in x2c-TZVPPall (quadruple zeta from K on) with added diffuse functions, and with no counterpoise correction. Open shells are unrestricted, and so is a singlet where that lowers it. Each species has the spin that is lowest in ωB97M-V, which is the main method. ωB97M(2) is a double hybrid.", "thermal_terms": "An ideal gas at 1 bar, of rigid rotors with PBE0-D3(BJ)'s unscaled harmonic vibrations. The entropy of modes under about 100 cm⁻¹ is damped by Grimme's formula. Only one conformer counts, so entropies and free energies of floppy molecules are rough. All the methods share these terms, and the spin–orbit shift.", "charges_and_bond_orders": "Intrinsic charges and spin populations come from the DFT code's own form of intrinsic atomic orbitals, and bond orders are Wiberg–Mayer indices in similar orbitals.", "spin_orbit_coupling": "Its shift is that of self-consistent two-component PBE0, in a triple-zeta basis with spin–orbit core potentials on heavy atoms. A light degenerate radical has its first-order lowering instead, and a free F, Cl or Br atom has its hydride's shift plus that lowering (an atom's from the DFT code's built-in PBE atom)."}, "check_against_measurements": "This kind of step is unchecked, as the check had no such case. On 16 measured enthalpies of reductive elimination (of H2, CH4, SiH4 or a halogen, mostly from groups 13 and 14), ωB97M-V is off by a mean of 11 kJ/mol (3.7%), and passes the marks that were set beforehand.", "check_of_the_search": "Of 139 random reactions that were searched again, with 2.5 times the effort and other random starts, 0 of 263 species and 2 of 32 saddles came out over 4 kJ/mol lower. The largest fall in a barrier was 41 kJ/mol (13%). The reaction enthalpies moved by a mean of 0.1 kJ/mol (0.04%). That leaves out 1 whose repeat hadn't ended.", "products_less_reactants": {"enthalpy_at_298_K_kJ_per_mol": {"ωB97M-V": 65.3, "PBE0-D3(BJ)": 69.0, "r²SCAN-D4": 60.2, "ωB97M(2)": 66.7}, "agreement": "The 4 values agree on its sign. They span 9 kJ/mol, or 13% of ωB97M-V's.", "its_parts_kJ_per_mol": {"ωB97M-V electronic energy": 74.9, "spin–orbit shift": 0.0, "PBE0-D3(BJ) zero-point energy": -12.0, "heating to 298 K": 2.4}, "PBE0-D3(BJ)_entropy_at_298_K_J_per_mol_K": 201, "ωB97M-V_Gibbs_energy_at_1_bar_kJ_per_mol": {"298 K": 5, "500 K": -37, "700 K": -80}, "D3(BJ)_dispersion's_part_of_PBE0's_value_kJ_per_mol": 27.4}, "barrier": {"path": "One step, in the reactant's spin, in which a hydrogen moves from the alkyl group's second carbon to the ligand's donor atom, whose bond to that group breaks. No other mechanism was searched, and one may be faster.", "search": "It's the lowest found in 48 tries with the learned potential OrbMol-v2, refined in PBE0-D3(BJ). Only the potential's own saddle, which lies close by, was followed downhill to both sides.", "check_against_measurements": "This kind of step is unchecked, as the check had no such case. A check on 9 measured activation energies (of β-hydride elimination from alkyls of B, Al and Ga, and of the decay of SiH4, Si2H6 and GeH4) missed its marks, as only 5 gave a saddle in PBE0. With ωB97M-V added for such saddles, 9 of the same cases give one, and ωB97M-V is off by a mean of 10 kJ/mol (6.3%), and most on Si2H6, whose saddle lies under its products. Its changes between like molecules are 83% off, and too few are clear for a verdict.", "from_the_separate_reactants_to_the_saddle_without_tunnelling": {"enthalpy_at_298_K_kJ_per_mol": {"ωB97M-V": 266.0, "PBE0-D3(BJ)": 256.9, "r²SCAN-D4": 252.8, "ωB97M(2)": 268.4}, "agreement": "The 4 values agree on its sign. They span 16 kJ/mol, or 6% of ωB97M-V's.", "its_parts_kJ_per_mol": {"ωB97M-V electronic energy": 281.5, "spin–orbit shift": 0.0, "PBE0-D3(BJ) zero-point energy": -14.4, "heating to 298 K": -1.0}, "PBE0-D3(BJ)_entropy_at_298_K_J_per_mol_K": -7, "ωB97M-V_Gibbs_energy_at_1_bar_kJ_per_mol": {"298 K": 268, "500 K": 270, "700 K": 272}, "D3(BJ)_dispersion's_part_of_PBE0's_value_kJ_per_mol": -2.7}, "saddle_in_PBE0-D3(BJ)": {"imaginary_wavenumber_cm⁻¹": 1100, "breaking": [{"bond": "C–H", "length_Å": 1.682, "order": 0.3}, {"bond": "N–C", "length_Å": 1.561, "order": 0.85}], "forming": [{"bond": "N–H", "length_Å": 1.144, "order": 0.57}], "moving_hydrogen's_intrinsic_charge_e": 0.29, "centre's_intrinsic_charge_e": 1.46, "atoms_Å": "Sn 0.000 0.000 0.000; C 1.273 -3.501 -0.356; C -0.139 -3.024 -0.703; C -0.690 -3.875 -1.844; C -1.037 -3.164 0.519; N -0.153 -1.635 -1.149; H 1.676 -2.935 0.488; H 1.943 -3.365 -1.208; H 1.282 -4.559 -0.081; H -0.070 -3.766 -2.737; H -0.708 -4.933 -1.571; H -1.703 -3.559 -2.095; H -2.057 -2.856 0.284; H -1.062 -4.200 0.860; H -0.671 -2.552 1.350; H 0.364 -1.488 -2.012; C 1.577 -0.098 4.090; C 1.108 0.665 2.853; C 2.188 1.661 2.434; C -0.172 1.420 3.183; N 0.831 -0.333 1.815; H 2.486 -0.665 3.871; H 0.808 -0.799 4.417; H 1.800 0.588 4.910; H 3.127 1.147 2.222; H 1.886 2.203 1.534; H 2.377 2.396 3.220; H -0.966 0.722 3.457; H -0.007 2.097 4.023; H -0.507 2.022 2.335; H 1.627 -0.949 1.710; C 2.009 0.139 -3.159; C 2.466 0.853 -1.905; C 3.184 2.161 -2.192; C 3.246 0.016 -0.909; N 1.063 1.242 -1.342; H 0.733 0.918 -2.388; H 2.449 0.549 -4.069; H 2.194 -0.939 -3.128; H 4.162 1.949 -2.625; H 3.335 2.758 -1.287; H 2.620 2.753 -2.916; H 4.221 -0.223 -1.335; H 3.407 0.528 0.043; H 2.739 -0.934 -0.718; H 0.967 2.229 -1.106; C -3.562 -0.291 -0.680; C -2.821 1.046 -0.678; C -3.773 2.160 -0.252; C -2.296 1.333 -2.077; N -1.699 1.053 0.269; H -4.428 -0.262 -1.345; H -3.915 -0.535 0.326; H -2.896 -1.087 -1.017; H -4.634 2.215 -0.922; H -3.260 3.123 -0.260; H -4.148 1.981 0.760; H -1.638 0.535 -2.431; H -1.747 2.276 -2.099; H -3.123 1.403 -2.785; H -2.042 0.947 1.215"}}, "rates": {"method": "Transition-state theory for this one path, with no tunnelling or recrossing. It's capped where the step or its reverse would outrun the collisions of hard spheres 5 Å across. It's the forward rate alone, in the high-pressure limit, so a small molecule at a reactor's pressure can be far slower, and a surface far faster. The rates aren't checked against measurements, and an error of 10 kJ/mol changes one 8-fold at 300 °C. The methods share their entropies, whose error can be tenfold too, and isn't in the spread.", "200 °C": {"log10_of_the_rate_per_s": {"ωB97M-V": -16.7, "PBE0-D3(BJ)": -15.7, "r²SCAN-D4": -15.3, "ωB97M(2)": -17.0}, "spread_across_methods_in_powers_of_ten": 1.7, "in_ωB97M-V": {"set_by": "the saddle", "ΔH_kJ_per_mol": 265, "log10_of_the_prefactor_of_exp(−ΔH/RT)_per_s": 12.6}}, "300 °C": {"log10_of_the_rate_per_s": {"ωB97M-V": -11.6, "PBE0-D3(BJ)": -10.7, "r²SCAN-D4": -10.4, "ωB97M(2)": -11.8}, "spread_across_methods_in_powers_of_ten": 1.4, "in_ωB97M-V": {"set_by": "the saddle", "ΔH_kJ_per_mol": 265, "log10_of_the_prefactor_of_exp(−ΔH/RT)_per_s": 12.6}}, "400 °C": {"log10_of_the_rate_per_s": {"ωB97M-V": -7.9, "PBE0-D3(BJ)": -7.2, "r²SCAN-D4": -6.9, "ωB97M(2)": -8.1}, "spread_across_methods_in_powers_of_ten": 1.2, "in_ωB97M-V": {"set_by": "the saddle", "ΔH_kJ_per_mol": 265, "log10_of_the_prefactor_of_exp(−ΔH/RT)_per_s": 12.7}}}, "species": [{"species": "Sn(NHtBu)4", "name": "tetrakis(tert-butylamido)tin", "formula": "C16H40N4Sn", "spin": "singlet", "starts_relaxed": {"by the learned potential": 48, "by DFT, until clearly higher": 2}, "in_PBE0-D3(BJ)": {"bonds_to_the_centre": [{"ligand": "NHtBu", "count": 3, "distances_Å": {"Sn–N": 2.031}, "bond_order": 0.78, "relaxed_force_constant_N_per_m": 245, "ligand's_intrinsic_charge_e": -0.37}, {"ligand": "NHtBu", "count": 1, "distances_Å": {"Sn–N": 2.021}, "bond_order": 0.82, "relaxed_force_constant_N_per_m": 265, "ligand's_intrinsic_charge_e": -0.36}], "angles_degrees": {"N–Sn–N": [103, 105, 110, 114]}, "centre's_charge_e": {"intrinsic": 1.46, "Bader": 2.17}, "dipole_moment_D": 1.02, "highest_filled_level_eV": -6.15, "orbital_gap_eV": 5.76, "zero_point_energy_kJ_per_mol": 1448.7, "entropy_at_298_K_J_per_mol_K": 774, "strongest_harmonic_infrared_bands_[cm⁻¹,km/mol]": [[1251, 345], [1258, 150], [3035, 193], [3116, 307], [3129, 171]], "atoms_Å": "Sn 0.000 0.000 0.000; C 1.084 -3.658 -0.032; C -0.256 -3.086 -0.498; C -0.821 -3.977 -1.603; C -1.232 -3.055 0.671; N -0.109 -1.739 -1.044; H 1.506 -3.052 0.773; H 1.803 -3.669 -0.856; H 0.978 -4.681 0.336; H -0.146 -3.999 -2.463; H -0.953 -5.004 -1.254; H -1.786 -3.594 -1.939; H -2.203 -2.676 0.350; H -1.372 -4.059 1.074; H -0.863 -2.418 1.480; H 0.511 -1.743 -1.842; C 1.318 -0.030 4.178; C 1.122 0.652 2.826; C 2.436 1.302 2.391; C 0.048 1.722 2.952; N 0.665 -0.373 1.883; H 2.078 -0.814 4.107; H 0.386 -0.489 4.509; H 1.647 0.686 4.934; H 3.221 0.547 2.293; H 2.312 1.797 1.426; H 2.773 2.043 3.121; H -0.893 1.281 3.289; H 0.349 2.481 3.676; H -0.131 2.224 1.998; H 1.315 -1.148 1.878; C 1.860 0.662 -3.261; C 2.264 1.113 -1.855; C 3.059 2.413 -1.961; C 3.139 0.048 -1.206; N 1.104 1.362 -1.009; H 1.291 -0.270 -3.225; H 1.228 1.417 -3.735; H 2.733 0.502 -3.899; H 3.946 2.288 -2.587; H 3.373 2.744 -0.969; H 2.445 3.202 -2.402; H 4.034 -0.131 -1.804; H 3.448 0.362 -0.208; H 2.608 -0.904 -1.116; H 0.518 2.091 -1.393; C -3.532 -0.398 -0.942; C -2.851 0.960 -0.762; C -3.881 1.985 -0.295; C -2.268 1.404 -2.096; N -1.783 0.923 0.235; H -4.358 -0.338 -1.656; H -3.935 -0.751 0.011; H -2.812 -1.134 -1.306; H -4.702 2.072 -1.009; H -3.413 2.964 -0.174; H -4.305 1.690 0.669; H -1.527 0.687 -2.462; H -1.792 2.382 -2.000; H -3.052 1.477 -2.852; H -2.160 0.741 1.156"}}, {"species": "Sn(NH2)(NHtBu)3", "name": "amidotris(tert-butylamido)tin", "formula": "C12H32N4Sn", "spin": "singlet", "starts_relaxed": {"by the learned potential": 64, "by DFT, until clearly higher": 2}, "in_PBE0-D3(BJ)": {"bonds_to_the_centre": [{"ligand": "NH2", "count": 1, "distances_Å": {"Sn–N": 2.04}, "bond_order": 0.79, "relaxed_force_constant_N_per_m": 245, "ligand's_intrinsic_charge_e": -0.39}, {"ligand": "NHtBu", "count": 2, "distances_Å": {"Sn–N": 2.03}, "bond_order": 0.8, "relaxed_force_constant_N_per_m": 257, "ligand's_intrinsic_charge_e": -0.36}, {"ligand": "NHtBu", "count": 1, "distances_Å": {"Sn–N": 2.019}, "bond_order": 0.8, "relaxed_force_constant_N_per_m": 263, "ligand's_intrinsic_charge_e": -0.36}], "angles_degrees": {"N–Sn–N": [100, 103, 107, 112, 116, 120]}, "centre's_charge_e": {"intrinsic": 1.47, "Bader": 2.16}, "dipole_moment_D": 1.2, "highest_filled_level_eV": -6.29, "orbital_gap_eV": 5.78, "zero_point_energy_kJ_per_mol": 1153.4, "entropy_at_298_K_J_per_mol_K": 685, "strongest_harmonic_infrared_bands_[cm⁻¹,km/mol]": [[546, 179], [1253, 213], [1258, 141], [3035, 172], [3116, 263]], "atoms_Å": "Sn 0.000 0.000 0.000; N 0.802 0.715 1.734; H 0.326 0.400 2.569; H 0.815 1.727 1.760; C -3.091 -0.375 1.321; C -2.966 0.809 0.372; C -4.249 0.933 -0.446; C -2.759 2.091 1.181; N -1.869 0.559 -0.560; H -3.927 -0.233 2.008; H -3.255 -1.298 0.763; H -2.189 -0.499 1.928; H -5.113 1.111 0.198; H -4.176 1.768 -1.147; H -4.419 0.022 -1.021; H -3.603 2.288 1.847; H -1.855 2.018 1.790; H -2.648 2.949 0.513; H -1.817 1.301 -1.247; C 2.311 1.401 -3.438; C 1.412 0.391 -2.730; C 0.036 0.397 -3.382; C 2.022 -1.006 -2.849; N 1.274 0.820 -1.338; H 3.301 1.424 -2.975; H 1.882 2.402 -3.373; H 2.441 1.141 -4.490; H -0.642 -0.308 -2.893; H -0.407 1.394 -3.330; H 0.108 0.108 -4.432; H 2.143 -1.300 -3.895; H 1.386 -1.742 -2.352; H 3.007 -1.032 -2.375; H 2.186 0.933 -0.912; C 0.551 -4.323 0.242; C 0.677 -2.922 0.835; C 2.134 -2.481 0.789; C 0.195 -2.944 2.287; N -0.117 -2.016 0.011; H 0.902 -4.327 -0.791; H 1.133 -5.048 0.815; H -0.492 -4.651 0.248; H 2.758 -3.162 1.371; H 2.498 -2.472 -0.239; H 2.255 -1.480 1.213; H -0.862 -3.217 2.336; H 0.315 -1.959 2.745; H 0.759 -3.662 2.887; H -1.080 -2.318 -0.050"}}, {"species": "Me2C=CH2", "name": "isobutene", "formula": "C4H8", "smiles": "C=C(C)C", "spin": "singlet"}], "run_times": ["search over shapes, conformers and spins, with the learned potential OrbMol-v2, 3 runs (12 to 61 atoms): 18 to 1,182 s each on 4 vCPUs (AMD EPYC, Intel Xeon).", "PBE0-D3(BJ) relaxations and vibrations, in the DFT code, 2 runs (49 to 61 atoms): 643 to 870 s each on 32 vCPUs (AMD EPYC).", "single points in four functionals, with PBE0's charges and bond orders, in the DFT code, 3 runs (49 to 61 atoms): 238 to 514 s each on 32 vCPUs (AMD EPYC).", "PBE0-D3(BJ) relaxations and vibrations, in the DFT code (12 atoms): 16 s on 4 vCPUs (AMD EPYC).", "single points in four functionals, with PBE0's charges and bond orders, in the DFT code (12 atoms): 53 s on 4 vCPUs (AMD EPYC).", "PBE0 single points without and with spin–orbit coupling, in the DFT code, 2 runs (61 atoms): 37 to 66 s each on 32 vCPUs (AMD EPYC).", "PBE0 single points without and with spin–orbit coupling, in the DFT code (49 atoms): 36 s on 16 vCPUs (AMD EPYC).", "PBE0 single points without and with spin–orbit coupling, in the DFT code (12 atoms): 4 s on 4 vCPUs (AMD EPYC).", "search for the saddle point, with the learned potential OrbMol-v2 (61 atoms): 3,118 s on 4 vCPUs (AMD EPYC).", "PBE0-D3(BJ) saddle search and vibrations, in the DFT code (61 atoms): 683 s on 32 vCPUs (AMD EPYC)."]}